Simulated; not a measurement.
{"formula": "MgF2", "space_group": "P4_2/mnm", "property": "barrier to an ion's migration", "of": {"ion": "F", "charge": -1, "mechanism": "vacancy", "path": "the easiest"}, "method": {"name": "r²SCAN in a supercell, on paths from nudged elastic bands in the learned potential PET-MAD", "program": "The DFT code, with UPET 0.3.1 and ASE 3.30 for the paths", "known_error": "For halide vacancies in seven simple salts in our tests, plain r²SCAN missed measured barriers by about 0.15 eV on average, and made the fluorides' too low."}, "notes": ["The barrier is the least energy, above the lowest form of one isolated vacancy, at which the hops that were found join into an endless path. The energy to make the vacancy, its binding to other defects, and zero-point motion are left out.", "The supercell has 48 atoms and repeats every 8.9 Å, with the crystal's lattice held. The vacancy is made by removing F⁻, against a uniform background charge, so no polaron goes with it.", "The potential's own values, the neighbours at the saddle and the size corrections come from structures that the learned potential PET-MAD relaxed and DFT didn't. The potential was trained on r²SCAN, and has no notion of charge.", "Each energy has its own size correction, for the strain between the defect and its periodic copies, which the potential finds in a cell of 288 atoms.", "Fixed settings of the search for hops, unless a run says otherwise: BFGS relaxes the defect's forms to 0.015 eV/Å or for 150 steps, whichever comes first. A band starts with 5 to 9 images between its ends, and has springs of 1 eV/Å² and the improved tangent. FIRE moves it to 0.3 eV/Å or for 25 steps, and then, with its top image climbing and looser limits for the others, to 0.04 eV/Å or for 80 steps. A band that passes a resting place is split there. A top image that hasn't settled is then moved on its own, by BFGS. A hop is given up if its ends relax to other places, if over 0.12 eV/Å is left on its top image, or if an atom jumps over 2.2 Å between images. In a larger cell BFGS relaxes each form and saddle to 0.01 eV/Å or for 110 steps, with a saddle kept from moving along its band. Any band still running 120 minutes into the search is stopped, and so is any relaxation at 180 minutes.", "Fixed settings of DFT's correction of a hop: it takes up to 10 quasi-Newton steps, which start from the potential's force constants and move no atom over 0.2 Å. They end once the next is predicted to change the energy by under 0.02 eV, or 0.06 after the last that is allowed, and that change is added. A saddle whose first forces reach 0.15 eV/Å (rms) is also tested by a step off it.", "The remaining notes are on the crystal's structure and ground state.", "The gap of a halide in r²SCAN is typically 25 to 35% too narrow, by our tests."], "caution": "Some of these results are doubtful; see the notes after them.", "values": {"barrier_eV": 0.76, "path_crosses_the_crystal": "in all three directions", "hops_calculated_in_DFT": [{"between": "two F sites", "length_Å": 2.81, "saddle_above_the_lowest_form_eV": 0.76}], "neighbours_of_the_moving_ion": {"at_the_limiting_saddle": "2 Mg at 1.89 to 2.21 Å, 1 more Mg at 2.41 Å and 5 F at 2.46 to 2.81 Å", "nearest_other_atom_there": "Mg at 2.93 Å", "nearest_Mg_there_had_they_not_moved": "1.72 to 2.30 Å", "nearest_Mg_when_it_is_on_its_lattice_site": "3 at 1.99 Å"}, "size_correction_in_the_barrier_eV": -0.02, "by_the_learned_potential_alone": {"barrier_eV": 0.8, "energies_along_the_limiting_hop_without_size_correction_eV": [0.0, 0.16, 0.58, 0.82, 0.63, 0.28, 0.0], "limiting_hop_bows_by_Å": 0.3}}, "structure": {"cell": {"a": 4.622, "c": 3.047}, "sites": [["Mg", "2a", 0, 0, 0], ["F", "4f", 0.3029, 0.3029, 0]], "relaxed_in": "r²SCAN", "starting_structure": "a measured one from the Crystallography Open Database"}, "ground_state": {"method": "r²SCAN", "program": "dft", "energy_above_hull_meV_per_atom": 0, "magnetic_order": "none"}, "notes_on_the_results": {"notes": ["For the vacancy and the saddle, DFT's energy is that of a structure which the potential relaxed and DFT didn't, since DFT's forces on it were already small.", "On the potential's vacancy and saddle, r²SCAN found forces of 0.08 eV/Å (rms), so small that the energy to be gained by relaxing was only estimated.", "In the supercell the potential has 0.82 eV for the saddle that limits its own easiest path, and on the same structures, with no atom moved, a second potential, PET-OMat, has 0.88 eV.", "The search follows a limited number of forms and hops, and can miss a lower path. Of 6 candidate hops, 4 were followed to a saddle."]}, "run_times": {"this_property": ["The learned potential PET-MAD, relaxations and nudged elastic bands for a vacancy's hops (47 atoms, at least 4 paths, minima and saddles relaxed again with 287 atoms): 4.9 min on 16 vCPUs (AMD EPYC).", "The learned potential PET-MAD, finite-difference Hessian to precondition DFT's steps, 2 runs (47 atoms): 26 to 27 s each on 4 vCPUs (AMD EPYC).", "r²SCAN single point, 2 runs (47 atoms, 1 k-point, charged cell): 14 s each on 4 vCPUs (Intel Xeon).", "Together these used 83 vCPU-minutes."]}}